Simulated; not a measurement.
{"formula": "Pd5Pt4Al4", "space_group": "I4/m", "property": "relaxed structure and formation energy", "method": {"name": "r²SCAN", "program": "our DFT code", "known_error": "On alloys and other crystals with few anions or none in our tests, it missed measured formation enthalpies by 0.05 eV per atom and volumes by 1.5% on average. Its competing phases and elements may have used any of our builds. Put on one zero, their energies agreed within 0.13 meV per atom in nine of ten, but about one magnetic run in fifty ended in another state."}, "notes": ["A learned potential took the relaxation's first steps, and DFT finished it. No distortion of lower symmetry was looked for, except any that an order of spins or orbitals brings, so the crystal may be unstable against one.", "The values with spin–orbit coupling rest on a further run, with no atom moved. All the others leave it out. In our tests on six compounds, our DFT code and VASP differed by 0.01 eV per atom on average in the coupling's effect on the formation energy.", "The hull is built from a list of measured and predicted phases of these elements, in the same method. Most of those were relaxed by a learned potential and then loosely by DFT, which in a few left the potential's cell as it was.", "In our tests the cohesive energies of 22 transition metals missed by 0.4 eV per atom on average, and a compound carries its elements' errors in proportion.", "The states at the Fermi level are averaged over about 0.1 eV.", "A label such as Pd1 counts that element's sites, in the structure's order.", "The formation energy is relative to fcc Pd (ferromagnetic in r²SCAN, unlike the real metal; the moments lower that metal by about 10 meV per Pd atom), fcc Pt and fcc Al.", "Our list of phases has no other structure of this formula, so none was compared."], "structure": {"cell": {"a": 9.614, "c": 4.077}, "sites": [["Pd", "2a", 0, 0, 0], ["Pd", "8h", 0.3173, 0.4087, 0], ["Pt", "8h", 0.1049, 0.6129, 0], ["Al", "8h", 0.1183, 0.237, 0]], "relaxed_in": "r²SCAN", "before_relaxation": {"source": "a calculated one from the Alexandria database", "space_group": "I4/m", "cell": {"a": 9.717, "c": 4.096}, "sites": [["Pd", "2a", 0, 0, 0], ["Pd", "8h", 0.3165, 0.4081, 0], ["Pt", "8h", 0.1049, 0.6116, 0], ["Al", "8h", 0.1159, 0.2369, 0]]}}, "values": {"formation_energy_eV_per_atom": -0.793, "energy_above_hull_meV_per_atom": 41, "cohesive_energy_eV_per_atom": 5.22, "band_gap_eV": 0.0, "states_at_fermi_level_per_eV_per_atom": 0.35, "unenhanced_sommerfeld_coefficient_mJ_per_K2_per_mol_of_atoms": 0.83, "density_g_per_cm3": 12.52, "volume_Å3_per_atom": 14.49, "magnetic_order": "none", "formation_energy_with_spin_orbit_eV_per_atom": -0.772, "band_gap_with_spin_orbit_eV": 0.0, "states_at_fermi_level_with_spin_orbit_per_eV_per_atom": 0.37, "dimensions_of_bonding": 3, "is_polar": false, "nearest_neighbours_Å": {"Pd–Al": 2.53, "Pt–Al": 2.54}, "neighbours": {"Pd1": "4 Al at 2.55 Å and 8 Pd at 2.83 Å [cuboctahedron]", "Pd2": "5 Al (1 at 2.53, 2 at 2.55 and 2 at 2.91 Å), 4 Pd (2 at 2.78 and 2 at 2.83 Å) and 4 Pt (3 at 2.83 and 1 at 3.00 Å)", "Pt": "4 Al (2 at 2.54, 1 at 2.59 and 1 at 2.88 Å), 4 Pd (3 at 2.83 and 1 at 3.00 Å) and 5 Pt (4 at 2.92 and 1 at 2.96 Å)", "Al": "6 Pd (1 at 2.53, 3 at 2.55 and 2 at 2.91 Å) and 4 Pt (2 at 2.54, 1 at 2.59 and 1 at 2.88 Å)"}, "shortest_distances_of_other_pairs_Å": {"Al–Al": 3.26}, "lowest_mixture_of_other_formulas": [{"formula": "PdPtAl", "space_group": "Pnma", "share_of_atoms": 0.824, "formation_energy_eV_per_atom": -0.899, "structure_is_from": "our own calculations"}, {"formula": "Pd5Al", "space_group": "Pnma", "share_of_atoms": 0.132, "formation_energy_eV_per_atom": -0.463, "structure_is_from": "the Materials Project"}, {"formula": "Pt3Al", "space_group": "P4/mbm", "share_of_atoms": 0.044, "formation_energy_eV_per_atom": -0.736, "structure_is_from": "the Materials Project"}], "energy_above_that_mixture_meV_per_atom": 41}, "notes_on_the_results": {"notes": ["The relaxed crystal is itself among the listed phases, one from Alexandria.", "No lower state came from starting with parallel spins."]}, "run_times": {"relaxation_and_ground_state": ["The learned potential PET-MAD, first guess at the structure, which DFT may not use (13 atoms): 14 s on 4 vCPUs (AMD EPYC).", "Our DFT code, r²SCAN single point, 4 runs (13 atoms): from 10 s (180 k-points, light settings) to 16 s (180 k-points, spin-polarised, light settings) on 4 vCPUs (AMD EPYC), summing to 53 s.", "Our DFT code, r²SCAN single point (13 atoms, 648 k-points): 11 s on 16 vCPUs (AMD EPYC).", "Our DFT code, r²SCAN relaxation (13 atoms, 192 k-points, 5 steps): 9 s on 16 vCPUs (AMD EPYC).", "Our DFT code, r²SCAN single point with band energies (13 atoms, 320 k-points, bands at 166 k-points): 13 s on 16 vCPUs (AMD EPYC).", "Our DFT code, r²SCAN single point with density of states (13 atoms, 162 k-points, 1,296-point k-mesh for the density of states): 15 s on 16 vCPUs (AMD EPYC).", "Our DFT code, r²SCAN+SOC single point with density of states (13 atoms, 162 k-points, 1,296-point k-mesh for the density of states): 41 s on 16 vCPUs (AMD EPYC).", "Together these used 28 vCPU-minutes."]}}